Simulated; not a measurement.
{"formula": "K2MnCl2F4", "space_group": "I4/mmm", "property": "magnetic ground state among collinear orders", "method": {"name": "r²SCAN+U (U = 1.7 eV on Mn)", "program": "dft", "known_error": "On oxides and halides with a U in our tests, it told rightly whether a magnet has a net moment or is an antiferromagnet in 158 of 184, missed measured ordered moments by 0.3 μB on average, and gave an order to 10 of 11 that really have none. Its competing phases and elements may have used any of our builds. Put on one zero, their energies agreed within 0.13 meV per atom in nine of ten, but about one magnetic run in fifty ended in another state."}, "notes": ["The moments are spins alone, and a site's is that within a sphere whose radius is about 0.4 of its atom's shortest bond.", "In our tests on five chlorides and bromides, the gap in r²SCAN with a U was up to 1.5 eV too narrow. We have tested no fluoride, whose gap may be several eV too narrow."], "caution": "Some of these results are doubtful; see the notes after them.", "structure": {"cell": {"a": 6.647, "c": 8.62}, "sites": [["K", "4d", 0, 0.5, 0.25], ["Mn", "2a", 0, 0, 0], ["Cl", "4e", 0, 0, 0.2677], ["F", "8i", 0.272, 0, 0]], "relaxed_in": "r²SCAN+U (U = 1.7 eV on Mn)", "starting_structure": "a calculated one, made by putting other elements into a structure from the Materials Project or the Crystallography Open Database and relaxing it with the learned potential PET-OMat"}, "values": {"magnetic_order": "ferromagnetic", "kind_of_order_is_decided_in_this_method": false, "net_moment_μB_per_formula_unit": 3.0, "magnetisation_T": 0.18, "site_moments_μB": {"Mn": 2.58, "Cl": -0.05}, "list_of_orders": [{"order": "spins opposed in half of the Mn–Mn pairs at 6.38 Å and half at 6.65 Å", "energy_meV_per_magnetic_atom": -0.2}, {"order": "spins opposed in half of the Mn–Mn pairs at 6.38 Å and all at 6.65 Å", "energy_meV_per_magnetic_atom": -0.1}, {"order": "parallel spins", "energy_meV_per_magnetic_atom": 0}, {"order": "spins opposed in all of the Mn–Mn pairs at 6.38 Å and none at 6.65 Å", "energy_meV_per_magnetic_atom": 0.1}]}, "ground_state": {"method": "r²SCAN+U", "program": "dft", "energy_above_hull_meV_per_atom": 9}, "notes_on_the_results": {"notes": ["By their coarse meshes of k-points, the list's energies can be several meV off.", "The lowest orders that were compared lie within 1 meV per magnetic atom of each other, so in this method the crystal would order only below about 10 K, if at all, unless other pairs of spins couple more strongly.", "The magnetic order is undecided, since the lowest states are too close to rank with confidence. One of them has opposed spins and no net moment, and the values are for another.", "No state is clearly lower than this one, of those found from five collinear starts. The list's distances and energies, per Mn, are from rougher runs with fewer k-points, on the structure relaxed from parallel spins. With the full k-points, and relaxed only where that promised a gain, the best other state lies 0.2 meV per Mn lower. That is so slight that parallel spins are shown by convention. The gap depends on the order: in r²SCAN+U and on the same k-points, another state, with opposed spins and no net moment, has a gap that is 0.19 eV wider. The list leaves out the state without moments, which lies at +3471."]}}